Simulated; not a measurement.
{"material": "amorphous Al₀.₉Y₀.₁O₀.₉₁N₀.₃₉ on 4H-SiC", "family": "amorphous insulators on GaN and silicon carbide", "design": {"channel": "4H-SiC", "host": "Al", "guest": "Y", "share": 0.1, "nitrogen": 0.3}, "what": "one periodic stack of amorphous Al₀.₉Y₀.₁O₀.₉₁N₀.₃₉ and 4H-SiC(0001), with two interfaces", "formula": "Al46Y5C120H24N23O54Si120", "method": "Quenched from the melt with the learned potential PET-MAD, and partly relaxed in r²SCAN with the channel's inner planes held. The barriers use this stack's line-up, HSE06 edges for the channel, and dielectric-dependent PBE0 edges for the vibrating glass. The channel is two mirrored halves, whose backs are capped with hydrogen and face each other across a gap.", "check_against_measurements": {"summary": "Barriers for holes were compared with 18 photoemission values from three groups, mostly of simple oxides on GaN. A change of insulator within one group's values was 0.63 eV off, against 1.03 eV for predicting no change, but among the metal oxides alone it was hardly better than predicting no change. Barriers for electrons failed the same check (1.6 eV off, no better than no change), and oxynitrides, the interface's own dipole and the other properties are unchecked.", "properties": {"barrier for holes": {"bar": "missed, with an error in a change of 0.63 eV, where 0.5 was allowed and predicting no change gives 1.03", "least_change_taken_as_resolved": "0.65 eV"}}, "failed": {"barrier for electrons": "an error in a change of 1.63 eV, against a bar of 0.50 and 1.60 for predicting no change"}}, "known_limit": "Against 12 measured cases on GaN and SiC, ten of this method's conduction edges were within about 0.8 eV, as often high as low. MgO's was about 3 eV too low, and that of an oxide of Al and Ti 1.5 eV too high. So a change in the barrier for electrons between insulators was no better than predicting none.", "caveats": ["By our own rule, a cell is partly crystallised if its cations' strongest Bragg peak is over half a perfect crystal's. Glassy ones have 0.15 to 0.4 of it, and some lie between.", "The hybrid's gaps of these glasses can miss those of real films by about 2 eV either way. Silica's is 9.9 eV against a measured 8.9 (Afanas'ev and Stesmans, 2000), and MgO's barriers on GaN are 2.3 eV for holes and 0.1 for electrons, against a measured 1.2 and 2.8 (Supardan and colleagues, 2019)."], "against_photoemission": "This very pair wasn't compared. In the check's Al₂O₃ on 4H-SiC, the insulator's conduction edge over the channel's valence edge is 0.82 eV below one group's measured value, and the barrier for holes is 0.71 eV above one group's measured value. Nitrogen moves the valence edge, and this design may miss by another amount.", "quench_ps": 13.8, "partly_crystallised": false, "strongest_bragg_peak_of_the_cations": 0.209, "barriers_ev": {"electrons": 0.429, "holes": 1.692}, "r2scan_gap_at_one_k_point_ev": 2.633, "largest_force_left_ev_angstrom": 0.088, "structure_from_learned_potential": {"lattice_angstrom": [[9.228, 5.328, 0.0], [-9.228, 5.328, 0.0], [0.0, 0.0, 44.842]], "sites_fractional": [["Si", 0.0025, 0.506, 0.6115], ["Si", 0.1661, 0.8331, 0.6112], ["Si", 0.0075, 0.0086, 0.6128], ["Si", 0.1691, 0.3448, 0.6118], ["Si", 0.3445, 0.6821, 0.6147], ["Si", 0.3407, 0.1857, 0.6091], ["Si", 0.5073, 0.5099, 0.6119], ["Si", 0.6711, 0.8379, 0.6139], ["Si", 0.5009, 0.0095, 0.6106], ["Si", 0.6727, 0.3457, 0.6081], ["Si", 0.8356, 0.6712, 0.6113], ["Si", 0.8319, 0.1734, 0.6109], ["C", 0.1729, 0.6701, 0.5981], ["C", 0.3314, 0.0074, 0.5976], ["C", 0.1687, 0.1763, 0.5973], ["C", 0.3395, 0.5109, 0.5991], ["C", 0.5068, 0.8424, 0.5984], ["C", 0.5072, 0.346, 0.5955], ["C", 0.6713, 0.6745, 0.5975], ["C", 0.837, 0.0057, 0.5993], ["C", 0.6678, 0.1747, 0.596], ["C", 0.84, 0.5094, 0.5961], ["C", 0.0017, 0.8385, 0.598], ["C", 0.0005, 0.3388, 0.5974], ["Si", 0.1683, 0.6669, 0.5555], ["Si", 0.3325, 0.0009, 0.5552], ["Si", 0.1663, 0.168, 0.5551], ["Si", 0.3346, 0.5026, 0.5559], ["Si", 0.501, 0.8341, 0.5557], ["Si", 0.5011, 0.3356, 0.5541], ["Si", 0.6673, 0.6681, 0.5553], ["Si", 0.8337, 0.0005, 0.5559], ["Si", 0.6666, 0.1676, 0.5545], ["Si", 0.8348, 0.5018, 0.5544], ["Si", 0.0, 0.8342, 0.5554], ["Si", 0.0, 0.3342, 0.5552], ["C", 0.1667, 0.5, 0.5411], ["C", 0.3333, 0.8333, 0.5411], ["C", 0.1667, 1.0, 0.5411], ["C", 0.3333, 0.3333, 0.5411], ["C", 0.5, 0.6667, 0.5411], ["C", 0.5, 0.1667, 0.5411], ["C", 0.6667, 0.5, 0.5411], ["C", 0.8333, 0.8333, 0.5411], ["C", 0.6667, 1.0, 0.5411], ["C", 0.8333, 0.3333, 0.5411], ["C", 0.0, 0.6667, 0.5411], ["C", 0.0, 0.1667, 0.5411], ["Si", 0.1667, 0.5, 0.4988], ["Si", 0.3333, 0.8333, 0.4988], ["Si", 0.1667, 1.0, 0.4988], ["Si", 0.3333, 0.3333, 0.4988], ["Si", 0.5, 0.6667, 0.4988], ["Si", 0.5, 0.1667, 0.4988], ["Si", 0.6667, 0.5, 0.4988], ["Si", 0.8333, 0.8333, 0.4988], ["Si", 0.6667, 1.0, 0.4988], ["Si", 0.8333, 0.3333, 0.4988], ["Si", 0.0, 0.6667, 0.4988], ["Si", 0.0, 0.1667, 0.4988], ["C", 0.1667, 0.6667, 0.4848], ["C", 0.3333, 0.0, 0.4848], ["C", 0.1667, 0.1667, 0.4848], ["C", 0.3333, 0.5, 0.4848], ["C", 0.5, 0.8333, 0.4848], ["C", 0.5, 0.3333, 0.4848], ["C", 0.6667, 0.6667, 0.4848], ["C", 0.8333, 0.0, 0.4848], ["C", 0.6667, 0.1667, 0.4848], ["C", 0.8333, 0.5, 0.4848], ["C", 0.0, 0.8333, 0.4848], ["C", 0.0, 0.3333, 0.4848], ["Si", 0.1667, 0.6667, 0.4427], ["Si", 0.3333, 0.0, 0.4427], ["Si", 0.1667, 0.1667, 0.4427], ["Si", 0.3333, 0.5, 0.4427], ["Si", 0.5, 0.8333, 0.4427], ["Si", 0.5, 0.3333, 0.4427], ["Si", 0.6667, 0.6667, 0.4427], ["Si", 0.8333, 0.0, 0.4427], ["Si", 0.6667, 0.1667, 0.4427], ["Si", 0.8333, 0.5, 0.4427], ["Si", 0.0, 0.8333, 0.4427], ["Si", 0.0, 0.3333, 0.4427], ["C", 1.0, 0.5, 0.4288], ["C", 0.1667, 0.8333, 0.4288], ["C", 0.0, 0.0, 0.4288], ["C", 0.1667, 0.3333, 0.4288], ["C", 0.3333, 0.6667, 0.4288], ["C", 0.3333, 0.1667, 0.4288], ["C", 0.5, 0.5, 0.4288], ["C", 0.6667, 0.8333, 0.4288], ["C", 0.5, 1.0, 0.4288], ["C", 0.6667, 0.3333, 0.4288], ["C", 0.8333, 0.6667, 0.4288], ["C", 0.8333, 0.1667, 0.4288], ["Si", 1.0, 0.5, 0.3865], ["Si", 0.1667, 0.8333, 0.3865], ["Si", 0.0, 0.0, 0.3865], ["Si", 0.1667, 0.3333, 0.3865], ["Si", 0.3333, 0.6667, 0.3865], ["Si", 0.3333, 0.1667, 0.3865], ["Si", 0.5, 0.5, 0.3865], ["Si", 0.6667, 0.8333, 0.3865], ["Si", 0.5, 1.0, 0.3865], ["Si", 0.6667, 0.3333, 0.3865], ["Si", 0.8333, 0.6667, 0.3865], ["Si", 0.8333, 0.1667, 0.3865], ["C", 0.1667, 0.6667, 0.3725], ["C", 0.3333, 0.0, 0.3725], ["C", 0.1667, 0.1667, 0.3725], ["C", 0.3333, 0.5, 0.3725], ["C", 0.5, 0.8333, 0.3725], ["C", 0.5, 0.3333, 0.3725], ["C", 0.6667, 0.6667, 0.3725], ["C", 0.8333, 0.0, 0.3725], ["C", 0.6667, 0.1667, 0.3725], ["C", 0.8333, 0.5, 0.3725], ["C", 0.0, 0.8333, 0.3725], ["C", 0.0, 0.3333, 0.3725], ["H", 0.1667, 0.6667, 0.3486], ["H", 0.3333, 0.0, 0.3486], ["H", 0.1667, 0.1667, 0.3486], ["H", 0.3333, 0.5, 0.3486], ["H", 0.5, 0.8333, 0.3486], ["H", 0.5, 0.3333, 0.3486], ["H", 0.6667, 0.6667, 0.3486], ["H", 0.8333, 0.0, 0.3486], ["H", 0.6667, 0.1667, 0.3486], ["H", 0.8333, 0.5, 0.3486], ["H", 0.0, 0.8333, 0.3486], ["H", 0.0, 0.3333, 0.3486], ["Si", 0.9954, 0.4999, 0.9996], ["Si", 0.1651, 0.8348, 0.0006], ["Si", 0.0014, 0.0007, 0.0003], ["Si", 0.166, 0.3338, 0.0003], ["Si", 0.3267, 0.6631, 0.9998], ["Si", 0.3323, 0.1693, 0.0006], ["Si", 0.5016, 0.504, 0.9999], ["Si", 0.6681, 0.8394, 0.9984], ["Si", 0.4971, 0.9989, 0.9982], ["Si", 0.6591, 0.3267, 0.9999], ["Si", 0.833, 0.6688, 0.0006], ["Si", 0.8314, 0.1687, 0.9993], ["C", 0.1624, 0.6655, 0.0141], ["C", 0.3327, 0.0022, 0.0136], ["C", 0.1669, 0.1696, 0.0143], ["C", 0.3316, 0.5003, 0.0136], ["C", 0.4958, 0.831, 0.0128], ["C", 0.498, 0.335, 0.0142], ["C", 0.6679, 0.6715, 0.0133], ["C", 0.8342, 0.0037, 0.0137], ["C", 0.6638, 0.1637, 0.0141], ["C", 0.8283, 0.4979, 0.0131], ["C", 0.9987, 0.8329, 0.0147], ["C", 0.9992, 0.3351, 0.013], ["Si", 0.1659, 0.6664, 0.0562], ["Si", 0.3337, 0.0007, 0.056], ["Si", 0.1669, 0.1673, 0.0564], ["Si", 0.3331, 0.5002, 0.0561], ["Si", 0.4993, 0.8331, 0.0554], ["Si", 0.4997, 0.3335, 0.0562], ["Si", 0.6671, 0.6681, 0.0558], ["Si", 0.8331, 0.0006, 0.0558], ["Si", 0.6658, 0.1654, 0.0559], ["Si", 0.8324, 0.4996, 0.0559], ["Si", 0.9997, 0.8332, 0.0564], ["Si", 0.9997, 0.3334, 0.0559], ["C", 0.1667, 0.5, 0.0701], ["C", 0.3333, 0.8333, 0.0701], ["C", 0.1667, 1.0, 0.0701], ["C", 0.3333, 0.3333, 0.0701], ["C", 0.5, 0.6667, 0.0701], ["C", 0.5, 0.1667, 0.0701], ["C", 0.6667, 0.5, 0.0701], ["C", 0.8333, 0.8333, 0.0701], ["C", 0.6667, 1.0, 0.0701], ["C", 0.8333, 0.3333, 0.0701], ["C", 0.0, 0.6667, 0.0701], ["C", 0.0, 0.1667, 0.0701], ["Si", 0.1667, 0.5, 0.1123], ["Si", 0.3333, 0.8333, 0.1123], ["Si", 0.1667, 1.0, 0.1123], ["Si", 0.3333, 0.3333, 0.1123], ["Si", 0.5, 0.6667, 0.1123], ["Si", 0.5, 0.1667, 0.1123], ["Si", 0.6667, 0.5, 0.1123], ["Si", 0.8333, 0.8333, 0.1123], ["Si", 0.6667, 1.0, 0.1123], ["Si", 0.8333, 0.3333, 0.1123], ["Si", 0.0, 0.6667, 0.1123], ["Si", 0.0, 0.1667, 0.1123], ["C", 0.1667, 0.6667, 0.1264], ["C", 0.3333, 0.0, 0.1264], ["C", 0.1667, 0.1667, 0.1264], ["C", 0.3333, 0.5, 0.1264], ["C", 0.5, 0.8333, 0.1264], ["C", 0.5, 0.3333, 0.1264], ["C", 0.6667, 0.6667, 0.1264], ["C", 0.8333, 0.0, 0.1264], ["C", 0.6667, 0.1667, 0.1264], ["C", 0.8333, 0.5, 0.1264], ["C", 0.0, 0.8333, 0.1264], ["C", 0.0, 0.3333, 0.1264], ["Si", 0.1667, 0.6667, 0.1685], ["Si", 0.3333, 0.0, 0.1685], ["Si", 0.1667, 0.1667, 0.1685], ["Si", 0.3333, 0.5, 0.1685], ["Si", 0.5, 0.8333, 0.1685], ["Si", 0.5, 0.3333, 0.1685], ["Si", 0.6667, 0.6667, 0.1685], ["Si", 0.8333, 0.0, 0.1685], ["Si", 0.6667, 0.1667, 0.1685], ["Si", 0.8333, 0.5, 0.1685], ["Si", 0.0, 0.8333, 0.1685], ["Si", 0.0, 0.3333, 0.1685], ["C", 1.0, 0.5, 0.1824], ["C", 0.1667, 0.8333, 0.1824], ["C", 0.0, 0.0, 0.1824], ["C", 0.1667, 0.3333, 0.1824], ["C", 0.3333, 0.6667, 0.1824], ["C", 0.3333, 0.1667, 0.1824], ["C", 0.5, 0.5, 0.1824], ["C", 0.6667, 0.8333, 0.1824], ["C", 0.5, 1.0, 0.1824], ["C", 0.6667, 0.3333, 0.1824], ["C", 0.8333, 0.6667, 0.1824], ["C", 0.8333, 0.1667, 0.1824], ["Si", 1.0, 0.5, 0.2246], ["Si", 0.1667, 0.8333, 0.2246], ["Si", 0.0, 0.0, 0.2246], ["Si", 0.1667, 0.3333, 0.2246], ["Si", 0.3333, 0.6667, 0.2246], ["Si", 0.3333, 0.1667, 0.2246], ["Si", 0.5, 0.5, 0.2246], ["Si", 0.6667, 0.8333, 0.2246], ["Si", 0.5, 1.0, 0.2246], ["Si", 0.6667, 0.3333, 0.2246], ["Si", 0.8333, 0.6667, 0.2246], ["Si", 0.8333, 0.1667, 0.2246], ["C", 0.1667, 0.6667, 0.2387], ["C", 0.3333, 0.0, 0.2387], ["C", 0.1667, 0.1667, 0.2387], ["C", 0.3333, 0.5, 0.2387], ["C", 0.5, 0.8333, 0.2387], ["C", 0.5, 0.3333, 0.2387], ["C", 0.6667, 0.6667, 0.2387], ["C", 0.8333, 0.0, 0.2387], ["C", 0.6667, 0.1667, 0.2387], ["C", 0.8333, 0.5, 0.2387], ["C", 0.0, 0.8333, 0.2387], ["C", 0.0, 0.3333, 0.2387], ["H", 0.1667, 0.6667, 0.2625], ["H", 0.3333, 0.0, 0.2625], ["H", 0.1667, 0.1667, 0.2625], ["H", 0.3333, 0.5, 0.2625], ["H", 0.5, 0.8333, 0.2625], ["H", 0.5, 0.3333, 0.2625], ["H", 0.6667, 0.6667, 0.2625], ["H", 0.8333, 0.0, 0.2625], ["H", 0.6667, 0.1667, 0.2625], ["H", 0.8333, 0.5, 0.2625], ["H", 0.0, 0.8333, 0.2625], ["H", 0.0, 0.3333, 0.2625], ["N", 0.8035, 0.431, 0.9126], ["Al", 0.6661, 0.456, 0.8946], ["Y", 0.2892, 0.0214, 0.6693], ["Al", 0.3516, 0.1981, 0.7886], ["Al", 0.6938, 0.803, 0.8987], ["Al", 0.4891, 0.1919, 0.9409], ["Al", 0.8376, 0.1822, 0.6854], ["O", 0.3736, 0.2057, 0.8628], ["O", 0.6525, 0.0541, 0.6952], ["O", 0.5116, 0.2242, 0.6889], ["Al", 0.4269, 0.9717, 0.8214], ["O", 0.6751, 0.4122, 0.7564], ["N", 0.2769, 0.7647, 0.9057], ["N", 0.2422, 0.5897, 0.7985], ["O", 0.0429, 0.2667, 0.8015], ["Al", 0.8481, 0.4901, 0.8384], ["Al", 0.9914, 0.0117, 0.6877], ["Al", 0.2077, 0.4892, 0.9361], ["N", 0.7759, 0.9267, 0.8662], ["O", 0.3317, 0.1784, 0.9625], ["Al", 0.9416, 0.7353, 0.78], ["N", 0.0237, 0.004, 0.9633], ["O", 0.5777, 0.8767, 0.9091], ["Al", 0.8088, 0.8797, 0.7418], ["O", 0.7969, 0.3275, 0.6917], ["O", 0.6716, 0.8196, 0.6509], ["O", 0.9837, 0.4935, 0.9623], ["O", 0.8216, 0.1749, 0.9623], ["N", 0.9252, 0.5764, 0.8003], ["O", 0.9636, 0.6364, 0.6972], ["Al", 0.6933, 0.031, 0.7781], ["O", 0.0263, 0.0135, 0.6492], ["N", 0.8424, 0.8378, 0.7029], ["Al", 0.6617, 0.0012, 0.9425], ["Al", 0.1252, 0.948, 0.8312], ["O", 0.8765, 0.8937, 0.9126], ["N", 0.4982, 0.0246, 0.648], ["O", 0.7895, 0.7104, 0.7568], ["N", 0.0823, 0.8025, 0.7522], ["N", 0.1429, 0.0014, 0.7075], ["Al", 0.2204, 0.4243, 0.8131], ["Al", 0.2598, 0.1776, 0.7273], ["Al", 0.8582, 0.3072, 0.9293], ["O", 0.8056, 0.03, 0.8098], ["Al", 0.4857, 0.4932, 0.9267], ["N", 0.4907, 0.9933, 0.9593], ["O", 0.6834, 0.3614, 0.6454], ["O", 0.1699, 0.8291, 0.9643], ["Al", 0.2743, 0.0745, 0.8893], ["Al", 0.3324, 0.4491, 0.729], ["Al", 0.7639, 0.8527, 0.8289], ["O", 0.4961, 0.5661, 0.7457], ["N", 0.7819, 0.219, 0.7635], ["O", 0.4573, 0.1484, 0.8117], ["O", 0.1618, 0.8172, 0.6475], ["Al", 0.488, 0.9007, 0.6773], ["N", 0.5402, 0.0388, 0.8583], ["N", 0.3734, 0.1292, 0.7504], ["O", 0.1505, 0.1184, 0.9075], ["Al", 0.7258, 0.0717, 0.874], ["Al", 0.2561, 0.9333, 0.7363], ["O", 0.8233, 0.6522, 0.6486], ["O", 0.1944, 0.4777, 0.7115], ["Al", 0.5463, 0.5052, 0.8295], ["O", 0.1639, 0.3627, 0.6475], ["O", 0.1456, 0.9044, 0.871], ["O", 0.2286, 0.2946, 0.7529], ["Al", 0.1248, 0.6484, 0.8159], ["O", 0.9912, 0.5102, 0.6483], ["Al", 0.0109, 0.0691, 0.8007], ["Al", 0.3114, 0.8209, 0.9449], ["Al", 0.053, 0.4111, 0.8732], ["Al", 0.1668, 0.3306, 0.6844], ["O", 0.9459, 0.0382, 0.7613], ["O", 0.8081, 0.1779, 0.647], ["O", 0.3627, 0.7138, 0.6521], ["O", 0.5058, 0.5149, 0.9644], ["O", 0.2991, 0.6513, 0.9622], ["O", 0.0452, 0.392, 0.9134], ["Al", 0.9597, 0.8443, 0.9405], ["Al", 0.251, 0.2589, 0.8487], ["O", 0.1758, 0.0637, 0.7975], ["Al", 0.4809, 0.3673, 0.674], ["N", 0.9932, 0.1811, 0.6994], ["O", 0.2284, 0.8504, 0.8209], ["O", 0.5262, 0.5166, 0.6486], ["O", 0.6407, 0.306, 0.9641], ["Al", 0.9025, 0.5723, 0.9388], ["N", 0.7597, 0.3019, 0.8219], ["N", 0.3406, 0.8756, 0.7046], ["O", 0.8508, 0.6771, 0.9631], ["O", 0.899, 0.2321, 0.8617], ["O", 0.744, 0.1357, 0.9116], ["N", 0.0367, 0.5724, 0.8573], ["O", 0.6508, 0.5317, 0.6975], ["O", 0.5172, 0.932, 0.7941], ["Al", 0.5718, 0.2354, 0.8433], ["O", 0.6394, 0.616, 0.904], ["O", 0.3596, 0.224, 0.6448], ["O", 0.334, 0.4862, 0.9137], ["N", 0.3642, 0.3634, 0.8139], ["O", 0.1691, 0.3296, 0.9622], ["O", 0.4026, 0.0583, 0.911], ["O", 0.6777, 0.8637, 0.9625], ["Al", 0.7149, 0.6999, 0.6728], ["Y", 0.0066, 0.2649, 0.7484], ["Al", 0.9905, 0.7931, 0.7167], ["Al", 0.6532, 0.5494, 0.7384], ["Al", 0.7892, 0.3847, 0.7831], ["Al", 0.1647, 0.165, 0.9463], ["O", 0.9327, 0.8546, 0.8118], ["Al", 0.1126, 0.7303, 0.8866], ["Al", 0.6343, 0.1957, 0.6656], ["O", 0.5062, 0.3421, 0.9167], ["Y", 0.5978, 0.1975, 0.7313], ["Y", 0.475, 0.7065, 0.7826], ["O", 0.1921, 0.3942, 0.8536], ["O", 0.9999, 0.7303, 0.9167], ["O", 0.6578, 0.8878, 0.7537], ["Al", 0.876, 0.2203, 0.8222], ["Al", 0.9734, 0.0123, 0.8812], ["N", 0.6554, 0.4443, 0.8525], ["Al", 0.8435, 0.5029, 0.6706], ["Al", 0.4438, 0.9213, 0.8926], ["N", 0.0754, 0.0872, 0.8462], ["N", 0.3289, 0.3297, 0.6991], ["Y", 0.1735, 0.6546, 0.6836], ["N", 0.6068, 0.6862, 0.8185]]}, "structure_after_r2scan": {"lattice_angstrom": [[9.228, 5.328, 0.0], [-9.228, 5.328, 0.0], [0.0, 0.0, 44.842]], "sites_fractional": [["Si", 0.0009, 0.5007, 0.6111], ["Si", 0.1643, 0.8277, 0.6112], ["Si", 0.0063, 0.0032, 0.6127], ["Si", 0.1675, 0.3389, 0.6118], ["Si", 0.3426, 0.6764, 0.6141], ["Si", 0.3396, 0.1797, 0.6091], ["Si", 0.5056, 0.5044, 0.6122], ["Si", 0.6695, 0.8321, 0.6138], ["Si", 0.4996, 0.0036, 0.6106], ["Si", 0.6711, 0.3399, 0.6081], ["Si", 0.8343, 0.6656, 0.6111], ["Si", 0.8309, 0.1679, 0.6107], ["C", 0.1712, 0.6656, 0.5978], ["C", 0.3304, 0.0025, 0.5976], ["C", 0.168, 0.1717, 0.5974], ["C", 0.338, 0.5058, 0.5993], ["C", 0.5056, 0.8375, 0.5981], ["C", 0.5059, 0.3413, 0.5956], ["C", 0.6697, 0.6692, 0.5976], ["C", 0.8359, 0.001, 0.5993], ["C", 0.6669, 0.17, 0.5961], ["C", 0.8381, 0.5041, 0.5961], ["C", 0.0003, 0.8337, 0.5979], ["C", 0.9995, 0.334, 0.5974], ["Si", 0.1679, 0.6661, 0.5554], ["Si", 0.3321, 0.0001, 0.5552], ["Si", 0.1662, 0.1672, 0.5552], ["Si", 0.3344, 0.5016, 0.556], ["Si", 0.501, 0.8334, 0.5557], ["Si", 0.501, 0.3351, 0.5542], ["Si", 0.667, 0.6671, 0.5554], ["Si", 0.8335, 0.9995, 0.5559], ["Si", 0.6665, 0.1669, 0.5545], ["Si", 0.8344, 0.501, 0.5544], ["Si", 0.9997, 0.8333, 0.5554], ["Si", 0.9998, 0.3333, 0.5552], ["C", 0.1667, 0.5, 0.5411], ["C", 0.3333, 0.8333, 0.5411], ["C", 0.1667, 1.0, 0.5411], ["C", 0.3333, 0.3333, 0.5411], ["C", 0.5, 0.6667, 0.5411], ["C", 0.5, 0.1667, 0.5411], ["C", 0.6667, 0.5, 0.5411], ["C", 0.8333, 0.8333, 0.5411], ["C", 0.6667, 1.0, 0.5411], ["C", 0.8333, 0.3333, 0.5411], ["C", 0.0, 0.6667, 0.5411], ["C", 0.0, 0.1667, 0.5411], ["Si", 0.1667, 0.5, 0.4988], ["Si", 0.3333, 0.8333, 0.4988], ["Si", 0.1667, 1.0, 0.4988], ["Si", 0.3333, 0.3333, 0.4988], ["Si", 0.5, 0.6667, 0.4988], ["Si", 0.5, 0.1667, 0.4988], ["Si", 0.6667, 0.5, 0.4988], ["Si", 0.8333, 0.8333, 0.4988], ["Si", 0.6667, 1.0, 0.4988], ["Si", 0.8333, 0.3333, 0.4988], ["Si", 0.0, 0.6667, 0.4988], ["Si", 0.0, 0.1667, 0.4988], ["C", 0.1667, 0.6667, 0.4848], ["C", 0.3333, 0.0, 0.4848], ["C", 0.1667, 0.1667, 0.4848], ["C", 0.3333, 0.5, 0.4848], ["C", 0.5, 0.8333, 0.4848], ["C", 0.5, 0.3333, 0.4848], ["C", 0.6667, 0.6667, 0.4848], ["C", 0.8333, 0.0, 0.4848], ["C", 0.6667, 0.1667, 0.4848], ["C", 0.8333, 0.5, 0.4848], ["C", 0.0, 0.8333, 0.4848], ["C", 0.0, 0.3333, 0.4848], ["Si", 0.1667, 0.6667, 0.4427], ["Si", 0.3333, 0.0, 0.4427], ["Si", 0.1667, 0.1667, 0.4427], ["Si", 0.3333, 0.5, 0.4427], ["Si", 0.5, 0.8333, 0.4427], ["Si", 0.5, 0.3333, 0.4427], ["Si", 0.6667, 0.6667, 0.4427], ["Si", 0.8333, 0.0, 0.4427], ["Si", 0.6667, 0.1667, 0.4427], ["Si", 0.8333, 0.5, 0.4427], ["Si", 0.0, 0.8333, 0.4427], ["Si", 0.0, 0.3333, 0.4427], ["C", 1.0, 0.5, 0.4288], ["C", 0.1667, 0.8333, 0.4288], ["C", 0.0, 0.0, 0.4288], ["C", 0.1667, 0.3333, 0.4288], ["C", 0.3333, 0.6667, 0.4288], ["C", 0.3333, 0.1667, 0.4288], ["C", 0.5, 0.5, 0.4288], ["C", 0.6667, 0.8333, 0.4288], ["C", 0.5, 1.0, 0.4288], ["C", 0.6667, 0.3333, 0.4288], ["C", 0.8333, 0.6667, 0.4288], ["C", 0.8333, 0.1667, 0.4288], ["Si", 1.0, 0.5, 0.3865], ["Si", 0.1667, 0.8333, 0.3865], ["Si", 0.0, 0.0, 0.3865], ["Si", 0.1667, 0.3333, 0.3865], ["Si", 0.3333, 0.6667, 0.3865], ["Si", 0.3333, 0.1667, 0.3865], ["Si", 0.5, 0.5, 0.3865], ["Si", 0.6667, 0.8333, 0.3865], ["Si", 0.5, 1.0, 0.3865], ["Si", 0.6667, 0.3333, 0.3865], ["Si", 0.8333, 0.6667, 0.3865], ["Si", 0.8333, 0.1667, 0.3865], ["C", 0.1667, 0.6667, 0.3725], ["C", 0.3333, 0.0, 0.3725], ["C", 0.1667, 0.1667, 0.3725], ["C", 0.3333, 0.5, 0.3725], ["C", 0.5, 0.8333, 0.3725], ["C", 0.5, 0.3333, 0.3725], ["C", 0.6667, 0.6667, 0.3725], ["C", 0.8333, 0.0, 0.3725], ["C", 0.6667, 0.1667, 0.3725], ["C", 0.8333, 0.5, 0.3725], ["C", 0.0, 0.8333, 0.3725], ["C", 0.0, 0.3333, 0.3725], ["H", 0.1667, 0.6667, 0.3486], ["H", 0.3333, 0.0, 0.3486], ["H", 0.1667, 0.1667, 0.3486], ["H", 0.3333, 0.5, 0.3486], ["H", 0.5, 0.8333, 0.3486], ["H", 0.5, 0.3333, 0.3486], ["H", 0.6667, 0.6667, 0.3486], ["H", 0.8333, 0.0, 0.3486], ["H", 0.6667, 0.1667, 0.3486], ["H", 0.8333, 0.5, 0.3486], ["H", 0.0, 0.8333, 0.3486], ["H", 0.0, 0.3333, 0.3486], ["Si", 0.9944, 0.4952, 0.9996], ["Si", 0.1639, 0.8309, 0.0005], ["Si", 0.9995, 0.9959, 0.9998], ["Si", 0.1648, 0.3287, 0.0002], ["Si", 0.3258, 0.658, 0.0], ["Si", 0.3311, 0.165, 0.0006], ["Si", 0.5007, 0.4989, 0.9997], ["Si", 0.667, 0.834, 0.9987], ["Si", 0.4966, 0.9941, 0.9985], ["Si", 0.657, 0.3219, 0.9999], ["Si", 0.8319, 0.6633, 0.0005], ["Si", 0.8302, 0.1645, 0.9996], ["C", 0.1619, 0.6622, 0.0139], ["C", 0.3319, 0.9983, 0.0135], ["C", 0.1653, 0.1648, 0.0142], ["C", 0.331, 0.4959, 0.0134], ["C", 0.495, 0.8266, 0.0129], ["C", 0.4967, 0.331, 0.0143], ["C", 0.6669, 0.6668, 0.0132], ["C", 0.8331, 0.9996, 0.0136], ["C", 0.6631, 0.1601, 0.0142], ["C", 0.8271, 0.4934, 0.0131], ["C", 0.9975, 0.8288, 0.0145], ["C", 0.9987, 0.3312, 0.013], ["Si", 0.1656, 0.6657, 0.0561], ["Si", 0.3336, 1.0, 0.0559], ["Si", 0.1666, 0.1666, 0.0562], ["Si", 0.3329, 0.4993, 0.0559], ["Si", 0.4991, 0.8322, 0.0555], ["Si", 0.4993, 0.3328, 0.0561], ["Si", 0.667, 0.6672, 0.0557], ["Si", 0.8331, 1.0, 0.0557], ["Si", 0.6656, 0.1648, 0.056], ["Si", 0.832, 0.4986, 0.0558], ["Si", 0.9994, 0.8325, 0.0563], ["Si", 0.9997, 0.3328, 0.0558], ["C", 0.1667, 0.5, 0.0701], ["C", 0.3333, 0.8333, 0.0701], ["C", 0.1667, 1.0, 0.0701], ["C", 0.3333, 0.3333, 0.0701], ["C", 0.5, 0.6667, 0.0701], ["C", 0.5, 0.1667, 0.0701], ["C", 0.6667, 0.5, 0.0701], ["C", 0.8333, 0.8333, 0.0701], ["C", 0.6667, 1.0, 0.0701], ["C", 0.8333, 0.3333, 0.0701], ["C", 0.0, 0.6667, 0.0701], ["C", 0.0, 0.1667, 0.0701], ["Si", 0.1667, 0.5, 0.1123], ["Si", 0.3333, 0.8333, 0.1123], ["Si", 0.1667, 1.0, 0.1123], ["Si", 0.3333, 0.3333, 0.1123], ["Si", 0.5, 0.6667, 0.1123], ["Si", 0.5, 0.1667, 0.1123], ["Si", 0.6667, 0.5, 0.1123], ["Si", 0.8333, 0.8333, 0.1123], ["Si", 0.6667, 1.0, 0.1123], ["Si", 0.8333, 0.3333, 0.1123], ["Si", 0.0, 0.6667, 0.1123], ["Si", 0.0, 0.1667, 0.1123], ["C", 0.1667, 0.6667, 0.1264], ["C", 0.3333, 0.0, 0.1264], ["C", 0.1667, 0.1667, 0.1264], ["C", 0.3333, 0.5, 0.1264], ["C", 0.5, 0.8333, 0.1264], ["C", 0.5, 0.3333, 0.1264], ["C", 0.6667, 0.6667, 0.1264], ["C", 0.8333, 0.0, 0.1264], ["C", 0.6667, 0.1667, 0.1264], ["C", 0.8333, 0.5, 0.1264], ["C", 0.0, 0.8333, 0.1264], ["C", 0.0, 0.3333, 0.1264], ["Si", 0.1667, 0.6667, 0.1685], ["Si", 0.3333, 0.0, 0.1685], ["Si", 0.1667, 0.1667, 0.1685], ["Si", 0.3333, 0.5, 0.1685], ["Si", 0.5, 0.8333, 0.1685], ["Si", 0.5, 0.3333, 0.1685], ["Si", 0.6667, 0.6667, 0.1685], ["Si", 0.8333, 0.0, 0.1685], ["Si", 0.6667, 0.1667, 0.1685], ["Si", 0.8333, 0.5, 0.1685], ["Si", 0.0, 0.8333, 0.1685], ["Si", 0.0, 0.3333, 0.1685], ["C", 1.0, 0.5, 0.1824], ["C", 0.1667, 0.8333, 0.1824], ["C", 0.0, 0.0, 0.1824], ["C", 0.1667, 0.3333, 0.1824], ["C", 0.3333, 0.6667, 0.1824], ["C", 0.3333, 0.1667, 0.1824], ["C", 0.5, 0.5, 0.1824], ["C", 0.6667, 0.8333, 0.1824], ["C", 0.5, 1.0, 0.1824], ["C", 0.6667, 0.3333, 0.1824], ["C", 0.8333, 0.6667, 0.1824], ["C", 0.8333, 0.1667, 0.1824], ["Si", 1.0, 0.5, 0.2246], ["Si", 0.1667, 0.8333, 0.2246], ["Si", 0.0, 0.0, 0.2246], ["Si", 0.1667, 0.3333, 0.2246], ["Si", 0.3333, 0.6667, 0.2246], ["Si", 0.3333, 0.1667, 0.2246], ["Si", 0.5, 0.5, 0.2246], ["Si", 0.6667, 0.8333, 0.2246], ["Si", 0.5, 1.0, 0.2246], ["Si", 0.6667, 0.3333, 0.2246], ["Si", 0.8333, 0.6667, 0.2246], ["Si", 0.8333, 0.1667, 0.2246], ["C", 0.1667, 0.6667, 0.2387], ["C", 0.3333, 0.0, 0.2387], ["C", 0.1667, 0.1667, 0.2387], ["C", 0.3333, 0.5, 0.2387], ["C", 0.5, 0.8333, 0.2387], ["C", 0.5, 0.3333, 0.2387], ["C", 0.6667, 0.6667, 0.2387], ["C", 0.8333, 0.0, 0.2387], ["C", 0.6667, 0.1667, 0.2387], ["C", 0.8333, 0.5, 0.2387], ["C", 0.0, 0.8333, 0.2387], ["C", 0.0, 0.3333, 0.2387], ["H", 0.1667, 0.6667, 0.2625], ["H", 0.3333, 0.0, 0.2625], ["H", 0.1667, 0.1667, 0.2625], ["H", 0.3333, 0.5, 0.2625], ["H", 0.5, 0.8333, 0.2625], ["H", 0.5, 0.3333, 0.2625], ["H", 0.6667, 0.6667, 0.2625], ["H", 0.8333, 0.0, 0.2625], ["H", 0.6667, 0.1667, 0.2625], ["H", 0.8333, 0.5, 0.2625], ["H", 0.0, 0.8333, 0.2625], ["H", 0.0, 0.3333, 0.2625], ["N", 0.7998, 0.4124, 0.9125], ["Al", 0.6599, 0.4317, 0.8944], ["Y", 0.2899, 0.0113, 0.6693], ["Al", 0.3469, 0.1679, 0.7886], ["Al", 0.6936, 0.7806, 0.8998], ["Al", 0.4842, 0.171, 0.9416], ["Al", 0.8356, 0.1665, 0.6851], ["O", 0.3687, 0.1767, 0.8623], ["O", 0.6508, 0.0372, 0.6947], ["O", 0.5117, 0.21, 0.6892], ["Al", 0.4208, 0.9417, 0.8216], ["O", 0.6675, 0.3837, 0.7566], ["N", 0.2735, 0.7383, 0.9064], ["N", 0.2362, 0.5589, 0.7982], ["O", 0.0366, 0.2367, 0.8016], ["Al", 0.844, 0.4601, 0.8383], ["Al", 0.9856, 0.991, 0.6873], ["Al", 0.2087, 0.4822, 0.9356], ["N", 0.7711, 0.8975, 0.8662], ["O", 0.3289, 0.1685, 0.9624], ["Al", 0.9374, 0.7051, 0.7794], ["N", 0.0222, 0.996, 0.9629], ["O", 0.5799, 0.8621, 0.9083], ["Al", 0.8016, 0.8527, 0.7416], ["O", 0.7958, 0.3122, 0.6914], ["O", 0.6668, 0.8088, 0.6508], ["O", 0.9823, 0.4851, 0.9622], ["O", 0.8188, 0.1663, 0.9625], ["N", 0.9202, 0.5449, 0.7999], ["O", 0.9605, 0.6191, 0.6968], ["Al", 0.6874, 0.0008, 0.7783], ["O", 0.025, 0.0045, 0.649], ["N", 0.8359, 0.8171, 0.7024], ["Al", 0.6601, 0.9903, 0.9428], ["Al", 0.1198, 0.9183, 0.8311], ["O", 0.8777, 0.8708, 0.9125], ["N", 0.4974, 0.0152, 0.6479], ["O", 0.7867, 0.6836, 0.7558], ["N", 0.0776, 0.7754, 0.7515], ["N", 0.1358, 0.9788, 0.7075], ["Al", 0.2151, 0.3937, 0.8125], ["Al", 0.2531, 0.1553, 0.7272], ["Al", 0.8582, 0.2917, 0.929], ["O", 0.8007, 0.9995, 0.8098], ["Al", 0.4816, 0.4707, 0.9269], ["N", 0.4888, 0.9852, 0.9593], ["O", 0.6804, 0.3512, 0.6456], ["O", 0.1674, 0.826, 0.9637], ["Al", 0.2683, 0.0487, 0.8893], ["Al", 0.3266, 0.4261, 0.7287], ["Al", 0.7595, 0.8222, 0.829], ["O", 0.4914, 0.5386, 0.7455], ["N", 0.7728, 0.1887, 0.7635], ["O", 0.4537, 0.1187, 0.8116], ["O", 0.1603, 0.8095, 0.6474], ["Al", 0.4863, 0.8864, 0.6761], ["N", 0.5347, 0.0106, 0.8584], ["N", 0.3658, 0.1046, 0.7501], ["O", 0.1475, 0.0978, 0.9072], ["Al", 0.7185, 0.0398, 0.8752], ["Al", 0.2489, 0.9099, 0.7355], ["O", 0.8208, 0.642, 0.6483], ["O", 0.1937, 0.4605, 0.711], ["Al", 0.541, 0.4745, 0.8291], ["O", 0.1619, 0.3531, 0.6477], ["O", 0.1444, 0.8774, 0.8708], ["O", 0.2212, 0.2721, 0.7525], ["Al", 0.1194, 0.6181, 0.8157], ["O", 0.9885, 0.5009, 0.6478], ["Al", 0.0047, 0.0388, 0.8006], ["Al", 0.307, 0.8104, 0.9449], ["Al", 0.051, 0.3831, 0.8731], ["Al", 0.1634, 0.3126, 0.6841], ["O", 0.9392, 0.0102, 0.7611], ["O", 0.8049, 0.168, 0.6468], ["O", 0.3607, 0.7048, 0.6515], ["O", 0.5067, 0.5053, 0.9642], ["O", 0.2973, 0.6433, 0.9624], ["O", 0.0441, 0.3749, 0.9133], ["Al", 0.9708, 0.8337, 0.9411], ["Al", 0.2458, 0.2284, 0.8481], ["O", 0.1708, 0.0347, 0.7976], ["Al", 0.4812, 0.3538, 0.6741], ["N", 0.9896, 0.1618, 0.6993], ["O", 0.2231, 0.8204, 0.8207], ["O", 0.5257, 0.5087, 0.6493], ["O", 0.6337, 0.295, 0.9644], ["Al", 0.8939, 0.5551, 0.9388], ["N", 0.756, 0.2718, 0.8222], ["N", 0.3403, 0.8614, 0.704], ["O", 0.8512, 0.6677, 0.963], ["O", 0.8964, 0.2016, 0.8623], ["O", 0.7453, 0.1187, 0.9116], ["N", 0.034, 0.544, 0.857], ["O", 0.6477, 0.5115, 0.6971], ["O", 0.5117, 0.9011, 0.7947], ["Al", 0.5673, 0.2052, 0.8435], ["O", 0.6351, 0.5922, 0.9037], ["O", 0.3602, 0.2136, 0.6449], ["O", 0.3296, 0.4642, 0.914], ["N", 0.3592, 0.3335, 0.8133], ["O", 0.1676, 0.3214, 0.9622], ["O", 0.3951, 0.0321, 0.9114], ["O", 0.6749, 0.8546, 0.9627], ["Al", 0.7048, 0.6804, 0.6718], ["Y", 0.9996, 0.2392, 0.7487], ["Al", 0.9836, 0.7718, 0.7166], ["Al", 0.6482, 0.5217, 0.7381], ["Al", 0.7806, 0.3527, 0.7832], ["Al", 0.1633, 0.1561, 0.9458], ["O", 0.9273, 0.8235, 0.8117], ["Al", 0.1085, 0.7024, 0.8868], ["Al", 0.6355, 0.1847, 0.6654], ["O", 0.4999, 0.3186, 0.9163], ["Y", 0.5881, 0.1657, 0.7309], ["Y", 0.4691, 0.6764, 0.7828], ["O", 0.1888, 0.3647, 0.8531], ["O", 0.9999, 0.7106, 0.9169], ["O", 0.6502, 0.8583, 0.7537], ["Al", 0.8715, 0.189, 0.8229], ["Al", 0.9686, 0.9887, 0.881], ["N", 0.6506, 0.4145, 0.8523], ["Al", 0.84, 0.4889, 0.6703], ["Al", 0.4379, 0.8959, 0.8926], ["N", 0.0696, 0.0571, 0.8458], ["N", 0.3237, 0.3073, 0.6988], ["Y", 0.1713, 0.6396, 0.683], ["N", 0.6026, 0.6558, 0.8182]]}, "definitions": "The barrier for holes is the channel's valence edge less the insulator's, and that for electrons is the insulator's conduction edge less the channel's. By our own rule, the glass's valence edge passes over one filled level for every 20 anions, which in oxides usually puts it 0.2 to 0.7 eV under the highest, and with nitrogen can put it further. Its conduction edge passes over up to as many empty levels that are spread over fewer than ten atoms.", "run_times": ["r²SCAN and HSE06 on the channel's crystal (8 atoms): 8 s on 16 vCPUs (Intel Xeon).", "melt, quench and vibrations of the glass with PET-MAD, 6 runs (129 atoms): 2,874 to 3,002 s each on 4 vCPUs (AMD EPYC).", "r²SCAN relaxation of the glass in the DFT code, 6 runs (129 atoms): 122 to 283 s each on 16 vCPUs (AMD EPYC).", "levels of the glass in the DFT code, once with HSE06 and twice with dielectric-dependent PBE0, 6 runs (129 atoms): 175 to 355 s each on 16 vCPUs (AMD EPYC).", "melt and quench of the insulator on the channel with PET-MAD, 10 runs (296 atoms): 1,371 to 2,612 s each on 16 vCPUs (AMD EPYC).", "r²SCAN relaxation of the stack in the DFT code, 10 runs (392 atoms): 145 to 282 s each on 16 vCPUs (AMD EPYC)."]}